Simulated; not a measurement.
{"formula": "HfC", "space_group": "Fm-3m", "property": "the elastic constants, and the bulk, shear and Young's moduli", "method": {"name": "small strains, starting from the crystal as relaxed in SCAN", "program": "VASP 6.6.1", "run_in": "SCAN", "as_run": ["VASP strained the relaxed crystal, in SCAN."], "in_general": "The cell is strained slightly along each independent direction, its atoms are relaxed, and the elastic constants are read from the stresses, in the ground state's own method and magnetic order. The moduli are Hill's means for a dense polycrystal at 0 K. They say how a perfect crystal gives at first, and nothing of when it yields or breaks. Our DFT code, VASP or ABINIT gives the forces and stresses, and our own scripts fit the constants to them. Outside our DFT code they also relax the atoms, and they correct VASP's stress for its cutoff."}, "notes": ["VASP strained the relaxed crystal, in SCAN."], "values": {"bulk_modulus_in_GPa": 255, "shear_modulus_in_GPa": 194, "Young's_modulus_in_GPa": 464}, "structure": {"cell": {"a": 4.621}, "sites": [["Hf", "4a", 0, 0, 0], ["C", "4b", 0.5, 0.5, 0.5]], "relaxed_in": "SCAN", "starting_structure": "a calculated one from the Materials Project"}, "notes_on_the_results": {"notes": ["Elastic constants in GPa (atoms relaxed under strains of about 2%): C₁₁ = 539, C₁₂ = 113, C₄₄ = 182.", "A polycrystal, by Hill's mean: bulk modulus 255 GPa, shear modulus 194 GPa, Young's modulus 464 GPa, Poisson's ratio 0.20."]}, "run_times": {"this_calculation": ["The learned potential PET-OMat, finite-difference Hessian to precondition DFT's relaxation, 2 runs (2 atoms): 1 s each on 4 vCPUs (Intel Xeon).", "VASP, SCAN relaxation in a fixed cell for the elastic constants, 2 runs (2 atoms, 25×25×25 k-mesh, 1 step): 2.3 to 3.2 min each on 16 vCPUs (AMD EPYC).", "Together these used 87 vCPU-minutes."]}}